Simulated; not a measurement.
{"formula": "Ag2HgGeS4", "space_group": "Pc", "property": "point defect", "of": {"defect": "Ag on Hg's site"}, "method": {"name": "HSE06 supercell at one k-point, with the atoms held where r²SCAN left them after a search in PBEsol, and corrected for its size", "program": "VASP 6.6.1, with our DFT code for the band gap and the permittivities, and pydefect 0.10.1 for the correction", "known_error": "This sort of defect wasn't checked systematically, but donors' levels deeper than 0.1 eV were 0.3 eV from measured ones on average, and anion vacancies' 0.5 eV."}, "notes": ["Charges from +3 to −3 were calculated, in a supercell of 48 atoms whose images lie 9.6 Å apart. There, at one mean-value k-point, away from Γ, VASP relaxed 22 defect structures with PBEsol, and then, with r²SCAN, the best at each charge that the defect held. A relaxation stops, often at its first step in the second functional, once it is predicted to gain under 4 meV more in the first or 8 meV in the second, and that gain is counted. One that runs out of steps may have up to 50 meV left. The size correction (after Kumagai and Oba) uses a static permittivity of 12.0 to 13.4 by axis.", "Where Ag has a partly filled d or f shell, its levels are less sure, since its structures and spins are r²SCAN's, and a hybrid too can misplace such a shell.", "Only the nearest neighbours are listed, so longer bonds may be left out.", "The remaining notes are on the crystal's structure and ground state.", "r²SCAN puts Cu's and Ag's filled d levels too high, so such a compound's gap is typically 0.6 to 1.1 eV too narrow, and can close."], "caution": "Some of these results are doubtful; see the notes after them.", "values": {"host_band_gap_eV": 1.54, "stable_charges": [0, -1], "further_charges_may_be_stable": true, "transition_levels": [{"charges": "0/-1", "above_valence_band_eV": null, "below_conduction_band_eV": null}]}, "structure": {"cell": {"a": 6.661, "b": 6.928, "c": 10.405, "beta": 129.46}, "sites": [["Ag", "2a", 0, 0.1512, 0], ["Ag", "2a", 0.2283, 0.317, 0.7537], ["Hg", "2a", 0.7211, 0.3116, 0.2383], ["Ge", "2a", 0.491, 0.1822, 0.4975], ["S", "2a", 0.1596, 0.1835, 0.5001], ["S", "2a", 0.3676, 0.3322, 0.267], ["S", "2a", 0.6081, 0.1179, 0.9922], ["S", "2a", 0.8278, 0.3295, 0.7285]], "relaxed_in": "r²SCAN", "starting_structure": "a calculated one from the Materials Project"}, "ground_state": {"method": "r²SCAN", "program": "our DFT code", "energy_above_hull_meV_per_atom": 0, "magnetic_order": "none"}, "notes_on_the_results": {"notes": ["VASP then ran HSE06 on four of the defect's structures and on the perfect cell, with the atoms held. Those are the states that were stable in r²SCAN or might become so, and the hybrid hasn't tested any other charge. The valence-band top is the perfect cell's highest level, moved by r²SCAN's step from its k-point to the true top, and the gap of 1.5 eV is HSE06's by our DFT code. These values leave out spin–orbit coupling, which narrows the ground state's gap by 0.02 eV.", "The study in r²SCAN has these doubts. At a charge of +1, but for the move of the valence-band top to HSE06's, holes are bound hardly more deeply than in the perfect crystal, if at all, and may lie on the host. So that charge isn't counted. Whether a charge more positive than −1 is stable isn't known, since that turns on an energy that this method can't give. The hybrid ran only on its structures, so a level beside a charge of +1 isn't settled here either.", "A carrier is widely spread in the hybrid. In so small a cell its exchange with itself and the size correction then make its level too deep, so that isn't settled. In our tests such acceptors came out 0.15 to 0.35 eV deeper than measured.", "A charge of +1 isn't counted, since its last carriers are probably the band's own, which only so small a cell holds near the defect.", "As the Fermi level rises through the gap, the defect's charge seems to go from +1 to 0, then −1. (+1/0) isn't settled, and came out 0.11 eV above the valence-band top and 1.43 eV below the conduction-band bottom. (0/−1) isn't settled, and came out 0.23 eV above the valence-band top and 1.30 eV below the conduction-band bottom.", "Counting from the valence-band top, the study from r²SCAN's energies, in the same gap, has (+1/−1) at 0.11 eV. Not all of that study's levels are settled.", "At a charge of −1, it has 4 S at 2.49 to 2.56 Å, where Hg had 4 S at 2.54 to 2.61 Å. At a charge of 0, with one unpaired electron and 35% of the atoms' spin on three S and one Ag, it has 4 S at 2.51 Å, where Hg had 4 S at 2.54 to 2.61 Å. At a charge of +1, it has 4 S at 2.49 to 2.61 Å, where Hg had 4 S at 2.54 to 2.61 Å, and 2 S atoms have moved 0.7 to 0.9 Å off their sites.", "At a charge of 0 a carrier has a wide orbital, which in so small a cell gains up to 0.12 eV too much by exchange with itself, so it may be bound that much less."]}, "run_times": {"this_property": ["Our DFT code, HSE06 single point with band energies (16 atoms, 54 k-points, bands at 1 k-point): 2.2 min on 32 vCPUs (AMD EPYC).", "Our DFT code, r²SCAN single point with band energies (16 atoms, 54 k-points, bands at 4 k-points): 20 s on 4 vCPUs (AMD EPYC 9R45).", "Our DFT code, r²SCAN DFPT Γ-point phonons, permittivity and Born charges with their ground state (16 atoms, 72 k-points, 294-point k-mesh for the density and further k-points of its own for the field's response): 9.4 min on 16 vCPUs (Intel Xeon).", "pydefect, finite-size charge corrections, 26 runs: 2 to 3 s each on 4 vCPUs (AMD EPYC), summing to 53 s.", "Its runs, timed or not, include those on the perfect crystal, and the semilocal search for the defect's structures."]}}